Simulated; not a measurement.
{"formula": "C16H15N3", "space_group": "P-1", "property": "band gap under pressure", "method": {"name": "r²SCAN+rVV10, from cells of slightly less and more volume with the shape and atoms relaxed, at 0 K", "program": "dft", "known_error": "In our tests of r²SCAN on nine mostly stiff crystals without moments, the gap's dE/d ln V was on average 1.0 eV from the measured one and its dE/dP 7 meV per GPa, though a soft crystal's error per GPa can be many times that."}, "notes": ["Its molecules, chains or layers are only weakly bound to one another, so the modulus, and any slope per GPa, is rough.", "The remaining notes are on the crystal's structure and ground state.", "In a crystal of molecules, the gap in r²SCAN+rVV10 was typically 35 to 45% narrower than by G₀W₀ in our tests."], "structure": {"cell": {"a": 7.901, "b": 7.743, "c": 9.785, "alpha": 89.42, "beta": 83.22, "gamma": 90.23}, "sites": [["C", "2i", 0.0322, 0.2769, 0.4349], ["C", "2i", 0.0659, 0.7638, 0.1239], ["C", "2i", 0.0733, 0.498, 0.2534], ["C", "2i", 0.0818, 0.5416, 0.7929], ["C", "2i", 0.0891, 0.1842, 0.5427], ["C", "2i", 0.1469, 0.3861, 0.3524], ["C", "2i", 0.1507, 0.7315, 0.5906], ["C", "2i", 0.1551, 0.4249, 0.8812], ["C", "2i", 0.1676, 0.7078, 0.7428], ["C", "2i", 0.1712, 0.9084, 0.1023], ["C", "2i", 0.258, 0.1938, 0.5684], ["C", "2i", 0.3089, 0.8739, 0.175], ["C", "2i", 0.3188, 0.3893, 0.3759], ["C", "2i", 0.3215, 0.4624, 0.9339], ["C", "2i", 0.3737, 0.2937, 0.4831], ["C", "2i", 0.4598, 0.9864, 0.1859], ["H", "2i", -0.0012, 0.104, 0.6074], ["H", "2i", 0.1085, 0.8165, 0.8019], ["H", "2i", 0.1496, 0.0227, 0.0426], ["H", "2i", 0.2078, 0.8527, 0.5499], ["H", "2i", 0.22, 0.6279, 0.533], ["H", "2i", 0.3018, 0.7064, 0.7589], ["H", "2i", 0.2988, 0.1234, 0.6548], ["H", "2i", 0.3358, 0.5979, 0.9598], ["H", "2i", 0.3312, 0.383, 0.0253], ["H", "2i", 0.4073, 0.4718, 0.313], ["H", "2i", 0.4286, 0.4284, 0.8574], ["H", "2i", 0.4518, 0.1044, 0.1253], ["H", "2i", 0.4216, 0.0792, 0.8516], ["H", "2i", 0.4664, 0.0231, 0.2927], ["H", "2i", 0.5059, 0.3, 0.5023], ["N", "2i", 0.0832, 0.2748, 0.9202], ["N", "2i", 0.1474, 0.6515, 0.2081], ["N", "2i", 0.296, 0.719, 0.2397]], "relaxed_in": "r²SCAN+rVV10", "starting_structure": "a measured one from the Crystallography Open Database"}, "values": {"gap_slope_with_pressure_meV_per_GPa": -144, "gap_slope_with_log_volume_eV": 1.59, "least_direct_gap_slope_with_log_volume_eV": 1.6, "hydrostatic_bulk_modulus_GPa": 11.0}, "ground_state": {"method": "r²SCAN+rVV10", "program": "dft", "energy_above_hull_meV_per_atom": 169, "band_gap_eV": 2.37, "magnetic_order": "none"}, "notes_on_the_results": {"notes": ["With 2% less and more volume (steps of 0.02 in ln V), and the shape and atoms relaxed, the pressure changes by +0.24 and −0.20 GPa, which is a bulk modulus of 11.0 GPa. Each 1% of volume changes a by 0.17%, b by 0.58% and c by 0.27%, and the angles too.", "The r²SCAN+rVV10 gap changes by −32 meV when squeezed and by +32 meV when stretched, so dE/d ln V is 1.59 eV and dE/dP is −144.1 meV per GPa.", "The gap stays direct, so the least direct gap has nearly the same slope."]}, "run_times": {"this_property": ["r²SCAN+rVV10 relaxation in a fixed cell, 11 runs (68 atoms, 72 k-points): from 33 s (1 step) to 3.4 min (9 steps) on 16 vCPUs (Intel Xeon), summing to 21 min.", "r²SCAN+rVV10 single point with band energies, 3 runs (68 atoms, bands at 57 k-points): from 24 s (18 k-points) to 51 s (16 k-points) on 16 vCPUs (Intel Xeon), summing to 2.0 min.", "Together these used 6.1 vCPU-hours."]}}